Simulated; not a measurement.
{"formula": "Ba4Nb2WO12", "space_group": "R3m", "property": "second-order optical susceptibility", "method": {"name": "r²SCAN perturbation theory to third order, for the electrons at low frequency with the ions held", "program": "The DFT code, with our own scripts for the figures over directions", "known_error": "In our tests on 17 crystals with gaps over 1.5 eV in r²SCAN, a main entry was typically 15% from the one measured with infrared light and at worst 3 times it, in NaNO₂, and small entries were far rougher."}, "notes": ["The response has local fields but no excitons, and keeps r²SCAN's own gap, which is about 3.2 eV on its k-mesh, though a mesh can miss the band edges.", "d is half of χ⁽²⁾, in Voigt's notation with x along a and z along c. Symmetry, and Kleinman's at low frequency, gives the entries that aren't listed, and all change sign in the inverted crystal.", "A powder's d is Kurtz and Perry's root mean square over orientations, which ignores phase matching. The largest d is a size, without its sign.", "Miller's ratio is the powder's d over the cube of the mean linear susceptibility.", "The values leave out spin–orbit coupling.", "The remaining notes are on the crystal's structure and ground state.", "In a wide-gap oxide of Ti, V, Nb, Ta, Mo or W, the gap in r²SCAN is typically 0 to 15% below the measured edge of absorption, by our tests."], "values": {"powder_d_pm_per_V": 1.4, "largest_d_with_pump_and_harmonic_polarised_alike_pm_per_V": 3.18, "light_polarised_for_that_d": "along c", "d_pm_per_V": {"d33": -3.18, "d22": 0.73, "d31": 0.27}, "refractive_indices_for_light_polarised": {"across c": 2.187, "along c": 2.059}, "miller_ratio_pm_per_V": 0.03}, "structure": {"cell": {"a": 5.785, "c": 28.143}, "sites": [["Ba", "3a", 0, 0, 0], ["Ba", "3a", 0, 0, 0.1532], ["Ba", "3a", 0, 0, 0.4232], ["Ba", "3a", 0, 0, 0.5792], ["Nb", "3a", 0, 0, 0.2898], ["Nb", "3a", 0, 0, 0.7127], ["W", "3a", 0, 0, 0.8678], ["O", "9b", 0.1631, 0.8369, 0.3277], ["O", "9b", 0.1637, 0.8363, 0.7428], ["O", "9b", 0.1645, 0.8355, 0.9141], ["O", "9b", 0.1753, 0.8247, 0.503]], "relaxed_in": "r²SCAN", "starting_structure": "a calculated one from the Materials Project"}, "ground_state": {"method": "r²SCAN", "program": "dft", "energy_above_hull_meV_per_atom": 0, "magnetic_order": "none"}, "run_times": {"this_property": ["r²SCAN DFPT Raman tensors and χ⁽²⁾ with their ground state (19 atoms, 3×3×3 k-mesh, 4×4×4 k-mesh for the density and further k-points of its own for the field's response): 73 s on 16 vCPUs (AMD EPYC)."]}}